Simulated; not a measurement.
{"formula": "ScAlTeO6", "space_group": "P-31c", "property": "point defect", "of": {"defect": "Fe on Sc's site"}, "method": {"name": "DD-RSH-CAM supercell at one k-point, with the atoms held where r²SCAN left them after a search in PBEsol, and corrected for its size", "program": "VASP 6.6.1, with our DFT code for the band gap and the permittivities, and pydefect 0.10.1 for the correction", "known_error": "Only four levels of V to Ni in semiconductors were checked, which were 0.5 eV from measured ones on average and up to 1.2."}, "notes": ["Charges from +3 to −3 were calculated, in a supercell of 72 atoms whose images lie 9.9 Å apart. There, at one mean-value k-point, away from Γ, VASP relaxed 35 defect structures with PBEsol, and then, with r²SCAN, the best at each charge that the defect held. A relaxation stops, often at its first step in the second functional, once it is predicted to gain under 4 meV more in the first or 8 meV in the second, and that gain is counted. One that runs out of steps may have up to 50 meV left. The size correction (after Kumagai and Oba) uses a static permittivity of 13.3 to 13.4 by axis.", "Only the nearest neighbours are listed, so longer bonds may be left out.", "In our tests on nine oxides of Zn, Cd or main-group metals, DD-RSH-CAM's gap was always wider than the measured one, by 0.7 eV on average. So this gap may be too wide, and levels may lie nearer one edge or both than is given.", "The remaining notes are on the crystal's structure and ground state.", "The gap in r²SCAN is typically 20 to 30% too narrow, by our tests."], "caution": "Some of these results are doubtful; see the notes after them.", "structure": {"cell": {"a": 4.957, "c": 9.149}, "sites": [["Sc", "2b", 0, 0, 0], ["Al", "2c", "1/3", "2/3", 0.25], ["Te", "2d", "2/3", "1/3", 0.25], ["O", "12i", 0.0026, 0.355, 0.1361]], "relaxed_in": "r²SCAN", "starting_structure": "a calculated one from the Alexandria database"}, "values": {"host_band_gap_eV": 7.15, "stable_charges": null, "transition_levels": [{"charges": "+3/0", "above_valence_band_eV": null, "below_conduction_band_eV": null}, {"charges": "0/-1", "above_valence_band_eV": null, "below_conduction_band_eV": null}, {"charges": "-1/-3", "above_valence_band_eV": null, "below_conduction_band_eV": null}]}, "ground_state": {"method": "r²SCAN", "program": "our DFT code", "energy_above_hull_meV_per_atom": 24, "magnetic_order": "none"}, "notes_on_the_results": {"notes": ["VASP then ran DD-RSH-CAM on seven of the defect's structures and on the perfect cell, with the atoms held. Those are the states that were stable in r²SCAN or might become so, with any other spin that lay lowest in PBEsol but that neither of the two could hold, and the hybrid hasn't tested any other charge. The valence-band top is the perfect cell's highest level, moved by r²SCAN's step from its k-point to the true top, and the gap of 7.2 eV is DD-RSH-CAM's by our DFT code. These values leave out spin–orbit coupling, which hardly changes the ground state's gap. DD-RSH-CAM's share of exact exchange falls from 100% at short range to 26% at long range, which is the inverse of the crystal's electronic permittivity, and is half way between at 0.3 Å.", "As the Fermi level rises through the gap, the defect's charge seems to go from +3 to 0, then −1, then −3. (+3/0) isn't settled: at a charge of +1, a further electron may well be held like the one before it, but this method can't show by how much. The charge of 0 may not be stable at all, since the state at a charge of +1 may lie lower. (0/−1) isn't settled, and came out 4.45 eV above the valence-band top and 2.70 eV below the conduction-band bottom. (−1/−3) isn't settled, and came out 5.75 eV above the valence-band top and 1.40 eV below the conduction-band bottom. It takes more than one electron at once (negative U), and there the charge −2 lies 1.05 eV higher.", "Counting from the valence-band top, the study from r²SCAN's energies, in HSE06's gap of 5.3 eV, has (+2/0) unsettled at 0.61 eV; (0/−1) at 3.42 eV; (−1/−3) at 4.47 eV. That puts (0/−1) 1.87 eV and (−1/−3) 0.83 eV below HSE06's conduction-band bottom.", "At a charge of −1, with four unpaired electrons and 97% of the atoms' spin on one Fe, it has 6 O at 2.16 Å, where Sc had 6 O at 2.15 Å. At a charge of 0, with five unpaired electrons and 92% of the atoms' spin on one Fe, it has 6 O at 2.11 Å, where Sc had 6 O at 2.15 Å. At a charge of −3, with four unpaired electrons and 97% of the atoms' spin on one Fe, it has 6 O at 2.12 to 2.17 Å, where Sc had 6 O at 2.15 Å. At a charge of +3, with four unpaired electrons and 59% of the atoms' spin on one Fe, it has 6 O at 1.96 Å, where Sc had 6 O at 2.15 Å.", "At a charge of +3, DD-RSH-CAM leaves a force of 5.8 eV/Å, net of any in the perfect cell, on an atom, so that state might gain up to some tenths of an eV by relaxing.", "At a charge of +1, −2 and −3 at least one starting structure didn't settle, or rearranged the whole cell, and is left out. Where Fe has a partly filled d or f shell, its levels are less sure, since its structures and spins come from semilocal functionals, and a hybrid too can misplace such a shell. At a charge of +3 the host's own atoms have taken moments in the hybrid, which the runs without spin lack. That can make it far too stable, so these levels and energies can't be trusted.", "These further numbers aren't settled. By DD-RSH-CAM's own states, at +3, +2, 0, −1, −2 and −3, (+3/0) lies 0.39 eV above the valence-band top."]}, "run_times": {"this_property": ["Our DFT code, r²SCAN DFPT permittivity and Born charges with their ground state (18 atoms, 75 k-points, further k-points of its own for the field's response): 13 s on 16 vCPUs (AMD EPYC).", "Our DFT code, RPA@r²SCAN dielectric matrix at one q-point with its ground state (18 atoms, 4 k-points, 812 empty bands, 150 eV screening cutoff): 11 s on 16 vCPUs (AMD EPYC).", "Our DFT code, DD-RSH-CAM single point (18 atoms, 32 k-points): 19 s on 16 vCPUs (Intel Xeon).", "Our DFT code, DD-RSH-CAM's screened stand-in single point with band energies (18 atoms, 32 k-points, bands at 3 k-points): 35 s on 16 vCPUs (AMD EPYC).", "Our DFT code, r²SCAN single point (18 atoms, 75 k-points): 7 s on 4 vCPUs (AMD EPYC).", "Our DFT code, HSE06 single point with band energies (18 atoms, 32 k-points, bands at 3 k-points): 35 s on 16 vCPUs (AMD EPYC).", "Our DFT code, r²SCAN single point with band energies (18 atoms, 144 k-points, bands at 4 k-points): 12 s on 4 vCPUs (AMD EPYC).", "Our DFT code, r²SCAN DFPT Γ-point phonons, permittivity and Born charges with their ground state (18 atoms, 75 k-points, further k-points of its own for the field's response): 35 s on 16 vCPUs (AMD EPYC).", "pydefect, finite-size charge corrections, 42 runs: 1 to 3 s each on 4 vCPUs, summing to 89 s.", "Its runs, timed or not, include those on the perfect crystal, and the semilocal search for the defect's structures."]}}